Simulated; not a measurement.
{"formula": "MoCoRu2", "space_group": "P4/mmm", "property": "magnetic ground state among collinear orders", "method": {"name": "r²SCAN", "program": "dft", "known_error": "On metals of V to Ni other than oxides and halides in our tests, it told rightly whether a magnet has a net moment or is an antiferromagnet in 82 of 96, made strong magnets' net moments 14% too large on average, and gave moments to 13 of 22 that have no magnetic order. Its competing phases and elements may have used any of our builds. Put on one zero, their energies agreed within 0.13 meV per atom in nine of ten, but about one magnetic run in fifty ended in another state."}, "notes": ["The moments are spins alone, and a site's is that within a sphere whose radius is about 0.4 of its atom's shortest bond.", "r²SCAN puts the magnetic metals Cr, Fe and Co too low in energy beside many of their compounds, so one that has been made can seem unstable, most of all where that element is among its competing phases.", "Plain r²SCAN's moments in the antiferromagnetic metals that we tested were about right where the measured ones are large, but 1 to 2 μB too high where those are about 2 μB or less. Plain r²SCAN also gives moments, small or large, to many metals that have no magnetic order."], "caution": "Some of these results are doubtful; see the notes after them.", "values": {"magnetic_order": "antiferromagnetic", "kind_of_order_is_decided_in_this_method": true, "net_moment_μB_per_formula_unit": 0.0, "site_moments_μB": {"Co": [1.24, -1.24], "Ru": [0.16, -0.16, 0.0]}, "list_of_orders": [{"order": "the ground state's order (spins opposed in none of the Co–Co pairs at 3.71 Å and half at 3.77 Å)", "energy_meV_per_magnetic_atom": -3.5}, {"order": "parallel spins (0.9 μB on Co)", "energy_meV_per_magnetic_atom": 0}, {"order": "spins opposed in none of the Co–Co pairs at 3.71 Å and all at 3.77 Å", "energy_meV_per_magnetic_atom": 4.5}, {"order": "spins opposed in all of the Co–Co pairs at 3.71 Å and 1/4 at 3.77 Å (0.8 μB on Co)", "energy_meV_per_magnetic_atom": 5.3}]}, "structure": {"cell": {"a": 3.778, "c": 3.717}, "sites": [["Mo", "1a", 0, 0, 0], ["Co", "1c", 0.5, 0.5, 0], ["Ru", "2e", 0, 0.5, 0.5]], "relaxed_in": "r²SCAN", "starting_structure": "a calculated one from the Alexandria database"}, "ground_state": {"method": "r²SCAN", "program": "dft", "energy_above_hull_meV_per_atom": 109}, "notes_on_the_results": {"notes": ["By their coarse meshes of k-points, the list's energies can be several meV off.", "Spins are parallel out to 3.72 Å, and opposed in half of the Co–Co pairs at 3.78 Å and in half at 5.30 Å. The spins form alternating (100) layers, 3.8 Å apart.", "This is the lowest state found from eight collinear starts. The list's distances and energies, per Co, are from rougher runs with fewer k-points, on the structure relaxed from parallel spins. With the two compared states relaxed and with the full k-points, this state lies 10.2 meV per Co below parallel spins. The list leaves out further states, from +7.7 up.", "In its magnetic order, a distortion strains the crystal by up to 0.7%, which is averaged out in the structure that is given."]}}